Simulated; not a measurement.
{"formula": "WMnPt4", "space_group": "P4/mmm", "property": "orbital make-up of the electronic states", "method": {"name": "r²SCAN, with Löwdin's projections of the states", "program": "our DFT code", "known_error": "In our tests on 61 crystals, our DFT code and VASP agreed within 0.05 eV on a centre and 1 point on a share nine times in ten, but another choice of orbitals often changes a share by 10 to 60% of itself, and typically moves a centre by 0.1 eV, or by 0.3 for an early metal's d and 0.7 for a metal's p."}, "notes": ["Our DFT code projects the states on free atoms' orbitals, made orthogonal by Löwdin's method, and our own script averages over energy, so counts and shares are approximate.", "A shell's centre is the mean energy of the middle 80% of its filled states, over all its element's atoms, and its marks are the means around their 10% and 90% points. Its count includes its share of the bonds, so a formally empty shell has one too.", "Energies are from the Fermi level, and states are counted down to −12 eV, or −17 for W 5d. A shell may have gaps between its marks, so its centre is a mean and needn't be a level. Weight in a distant band can pull a mark far out, and the centre too.", "Densities of states are of both spins, and are converged to about 5%, except beside narrow peaks and in dips. Those at the Fermi level are averaged over about 0.1 eV, so beside a steep edge they take in its tail.", "The rest of the states lies in shells that aren't named, such as most elements' outer s, or in no orbital, as between the atoms. Most metals' empty p shells aren't projected on, so their neighbours' counts and shares take in part of that weight.", "These states are calculated without spin–orbit coupling, which would split Pt 5d and W 5d.", "The remaining notes are on the crystal's structure and ground state.", "r²SCAN can give a metal moments that are too large, or that the real one lacks, and can choose the wrong order."], "structure": {"cell": {"a": 2.776, "c": 11.736}, "sites": [["W", "1a", 0, 0, 0], ["Mn", "1d", 0.5, 0.5, 0.5], ["Pt", "2g", 0, 0, 0.3429], ["Pt", "2h", 0.5, 0.5, 0.1623]], "relaxed_in": "r²SCAN", "starting_structure": "a calculated one from the Alexandria database"}, "values": {"filled_shells": {"W 5d": {"electrons_per_atom": 4.9, "centre_eV": -3.48, "lower_mark_eV": -6.6, "upper_mark_eV": -0.6}, "Mn 3d": {"electrons_per_atom": 5.5, "centre_eV": -3.16, "lower_mark_eV": -5.1, "upper_mark_eV": -1.1}, "Pt 5d": {"electrons_per_atom": 9.0, "centre_eV": -3.68, "lower_mark_eV": -6.2, "upper_mark_eV": -1.2}}, "states_at_the_fermi_level_per_eV_per_atom": 0.5, "mean_states_per_eV_per_atom_in_ranges_from_the_fermi_level": {"−1.5 to 0 eV": 0.84, "−0.3 to 0 eV": 0.59, "0 to 0.3 eV": 0.49, "0 to 1.5 eV": 0.51}, "shares_at_the_fermi_level_percent": {"Pt 5d": 54, "W 5d": 24, "Mn 3d": 7, "the rest": 15}, "states_at_the_fermi_level_per_eV_per_atom_of_its_element": {"W 5d": 0.71, "Mn 3d": 0.23, "Pt 5d": 0.4}}, "ground_state": {"method": "r²SCAN", "program": "our DFT code", "energy_above_hull_meV_per_atom": 43, "magnetic_order": "antiferromagnetic"}, "notes_on_the_results": {"notes": ["Within 1.5 eV of the Fermi level the density of states, per eV and atom and averaged over about 0.1 eV, is highest (1.13) at the lower end of that range. Within 1.5 eV of the Fermi level it is lowest (0.34) at +0.55 eV."]}, "run_times": {"this_property": ["Our DFT code, r²SCAN single point with density of states (12 atoms, 243 k-points, 1,734-point k-mesh for the density of states, spin-polarised): 37 s on 16 vCPUs (Intel Xeon)."]}}